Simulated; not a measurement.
{"formula": "Rb2Pd3US6", "space_group": "Fmmm", "property": "effective masses", "method": {"name": "r²SCAN without spin–orbit coupling or phonons, as the bare bands' conductivity masses, averaged over each edge's carriers at 300 K", "program": "The DFT code and BoltzTraP2 26.3.1"}, "notes": ["A carrier's mass is the harmonic mean over directions.", "The distance to the next band is the least at one k-point, among the states within 0.1 eV of the edge.", "A density-of-states mass is that of one band with both spins which would hold as many carriers.", "The moments are held in their order, which a real crystal may have lost at 300 K. Another order, even of nearly the same energy, can halve or double a heavy mass.", "In reality an actinide's 5f bands are much changed by spin–orbit coupling and by correlation, which are left out, so the figures for any edge that is made of them are only a rough guide.", "Coordinates of k are in the reciprocal axes of the conventional cell.", "The remaining notes are on the crystal's structure and ground state.", "A partly filled 5f shell has several states in r²SCAN, and a calculation can end in one that is up to 0.1 eV per atom above the lowest, with another gap and another ranking of the magnetic orders.", "The ground state's moments on uranium are the spins alone, without the orbital moments that spin–orbit coupling brings. The real moments on uranium, and their order, may be quite different, or they may vanish.", "r²SCAN puts the filled 5f levels of uranium too high and the empty ones too low, so the real gap may be much wider than r²SCAN's.", "r²SCAN can choose the wrong magnetic order, or give one to a crystal that really has none."], "caution": "Some of these results are doubtful; see the notes after them.", "structure": {"cell": {"a": 9.806, "b": 14.679, "c": 16.954}, "sites": [["Rb", "8f", 0.25, 0.25, 0.25], ["Rb", "8h", 0, 0.2022, 0], ["Pd", "8g", 0.3235, 0, 0], ["Pd", "16n", 0.1613, 0, 0.1582], ["U", "8i", 0, 0, 0.3326], ["S", "16m", 0, 0.109, 0.2006], ["S", "32p", 0.1922, 0.1099, 0.3992]], "relaxed_in": "r²SCAN", "starting_structure": "a measured one from the Crystallography Open Database"}, "values": {"electron_mass_mₑ": 1.5, "electron_masses_by_direction_mₑ": {"along a": 0.9, "along c": 1.2, "along b": 33}, "electron_density_of_states_mass_mₑ": 2.2, "effective_density_of_conduction_states_at_300_K_per_cm3": 8e+19, "conduction_bottom_at": "near k = (0.34, 0, 1)", "distance_to_the_next_conduction_band_of_its_spin_eV": 0.12, "distance_to_the_conduction_bottom_of_the_other_spin_eV": 0.38, "hole_mass_mₑ": 3.1, "hole_masses_by_direction_mₑ": {"along c": 2.9, "along b": 3.1, "along a": 3.4}, "hole_density_of_states_mass_mₑ": 1.6, "effective_density_of_valence_states_at_300_K_per_cm3": 4.9e+19, "valence_top_at": "Γ", "distance_to_the_next_valence_band_of_its_spin_eV": 0.16, "distance_to_the_valence_top_of_the_other_spin_eV": 0.85}, "ground_state": {"method": "r²SCAN", "program": "dft", "energy_above_hull_meV_per_atom": 0, "magnetic_order": "ferromagnetic", "kind_of_order_is_decided_in_this_method": false}, "notes_on_the_results": {"notes": ["HSE06 puts the conduction bottom at zone-boundary point k = (0, 1, 1), so the electrons' masses may differ from these.", "The gap of these bands, 0.11 eV, is well under HSE06's, 1.69, so their edges may be other states than the real ones, or have other shapes.", "The remaining notes are on the crystal's structure and ground state.", "The magnetic order is undecided, since the lowest states are too close to rank with confidence."], "on_the_method": {"known_error": "We have no test on magnets or on bands as narrow as its holes', whose masses depend strongly on the functional, and whose real carriers often hop as small polarons."}}, "run_times": {"this_property": ["r²SCAN single point with band energies, 5 runs (24 atoms, 96 k-points, spin-polarised): from 2.2 min (bands at 24 k-points) to 8.8 min (bands at 244 k-points) on 16 vCPUs (AMD EPYC), summing to 22 min.", "BoltzTraP2, band interpolation and Boltzmann transport (24 atoms, 9 bands, 392 irreducible k-points): 5 s on 4 vCPUs (AMD EPYC).", "Together these used 5.9 vCPU-hours."]}}